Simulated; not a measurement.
{"formula": "SrMn(PO4)2", "space_group": "C2/m", "property": "electronic permittivity and Born charges", "method": {"name": "HSE06 perturbation theory, with the ions held, on the structure from r²SCAN+U (U = 1.7 eV on Mn), in its magnetic order and averaged over that order's domains", "program": "dft", "known_error": "In our tests of HSE06 on 15 magnetic insulators, beside four in which it gave no value or didn't finish, the electronic permittivity was typically 6% from the measured one, and no crystal's mean error was much over 10%, except in two compounds of Eu, whose values were 20 and 51% too high."}, "notes": ["The indices and the reflectance, at normal incidence, hold well below the gap and above the vibrations, and the polarisability is by Clausius and Mossotti's relation. A single permittivity is a mean over directions, and the single index and the reflectance follow from the mean electronic permittivity. The principal indices are listed lowest first, and the birefringence is their spread.", "Tensors have x along a and y in the plane of a and b, and a Born tensor is that of the atom at its site's listed position, with a row for each direction of the field. An element's sites are numbered in the structure's order.", "The structure's stability wasn't tested in HSE06.", "The remaining notes are on the crystal's structure and ground state.", "In our tests on oxides, the gap in r²SCAN with a U missed measured ones by 0.5 eV on average, and was about as often too wide as too narrow.", "r²SCAN+U can choose the wrong magnetic order, or give one to a crystal that really has none."], "structure": {"cell": {"a": 7.866, "b": 5.122, "c": 7.31, "beta": 94.16}, "sites": [["Sr", "2a", 0, 0, 0], ["Mn", "2c", 0, 0, 0.5], ["P", "4i", 0.3686, 0, 0.7062], ["O", "4i", 0.2338, 0, 0.5455], ["O", "4i", 0.3086, 0, 0.8976], ["O", "8j", 0.017, 0.2535, 0.3115]], "relaxed_in": "r²SCAN+U (U = 1.7 eV on Mn)", "starting_structure": "a calculated one from the Open Quantum Materials Database"}, "values": {"electronic_permittivity": 3.49, "refractive_index": 1.87, "principal_refractive_indices": [1.797, 1.887, 1.921], "birefringence": 0.123, "reflectance_below_the_gap": 0.092, "electronic_polarisability_Å3_per_formula_unit": 15.9, "electronic_permittivity_tensor": [[3.53, 0, -0.09], [0, 3.69, 0], [-0.09, 0, 3.26]], "born_charges_e": [{"site": "Sr", "mean": 2.68, "tensor": [[2.38, 0, -0.04], [0, 2.21, 0], [-0.31, 0, 3.44]]}, {"site": "Mn", "mean": 4.34, "tensor": [[5.07, 0, -0.57], [0, 4.74, 0], [0.48, 0, 3.22]]}, {"site": "P", "mean": 4.31, "tensor": [[4.45, 0, 1.35], [0, 5.16, 0], [-0.69, 0, 3.31]]}, {"site": "O1", "mean": -1.91, "tensor": [[-3.45, 0, -1.63], [0, -1.0, 0], [-0.71, 0, -1.3]]}, {"site": "O2", "mean": -1.84, "tensor": [[-1.72, 0, 0.2], [0, -1.56, 0], [0.63, 0, -2.24]]}, {"site": "O3", "mean": -2.03, "tensor": [[-1.51, -0.97, 0.19], [-1.03, -3.04, 0.77], [0.34, 0.65, -1.55]]}]}, "ground_state": {"method": "r²SCAN+U", "program": "dft", "energy_above_hull_meV_per_atom": 0, "magnetic_order": "antiferromagnetic"}, "run_times": {"this_property": ["HSE06 single point (24 atoms, 16 k-points, spin-polarised): 44 s on 16 vCPUs (AMD EPYC).", "HSE06 DFPT permittivity and Born charges with their ground state (24 atoms, 16 k-points, further k-points of its own for the field's response, spin-polarised): 5.5 min on 32 vCPUs (AMD EPYC).", "Together these used 3.2 vCPU-hours."]}}